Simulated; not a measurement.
{"formula": "TlDySe2", "space_group": "R-3m", "property": "point defect", "of": {"defect": "Mn on Dy's site"}, "method": {"name": "DD-RSH-CAM supercell at one k-point, with the atoms held where r²SCAN+rVV10 left them after a search in PBEsol, and corrected for its size", "program": "VASP 6.6.1, with our DFT code for the band gap and the permittivities, and pydefect 0.10.1 for the correction", "known_error": "Only four levels of V to Ni in semiconductors were checked, which were 0.5 eV from measured ones on average and up to 1.2."}, "notes": ["Charges from +4 to −2 were calculated, in a supercell of 48 atoms whose images lie 11.5 Å apart. There, at one mean-value k-point, away from Γ, VASP relaxed 41 defect structures with PBEsol, and then, with r²SCAN+rVV10, the best at each charge that the defect held. A relaxation stops, often at its first step in the second functional, once it is predicted to gain under 4 meV more in the first or 8 meV in the second, and that gain is counted. One that runs out of steps may have up to 50 meV left. The size correction (after Kumagai and Oba) uses a static permittivity of 19 to 25 by axis.", "Where Mn has a partly filled d or f shell, its levels are less sure, since its structures and spins come from semilocal functionals, and a hybrid too can misplace such a shell.", "Only the nearest neighbours are listed, so longer bonds may be left out.", "The remaining notes are on the crystal's structure and ground state.", "Dy is calculated as trivalent, with its 4f electrons held in the core, so their moment and levels are left out. Its PAW file is pslibrary's, regenerated with an added f projector that was set by agreement with VASP.", "The gap in r²SCAN+rVV10 is typically 20 to 30% too narrow, by our tests.", "The ground state's values with spin–orbit coupling are our DFT code's without it, plus the changes that VASP finds in r²SCAN, since our DFT code can't add it with our PAW files that hold 4f electrons in the core."], "caution": "Some of these results are doubtful; see the notes after them.", "values": {"host_band_gap_eV": 1.84, "stable_charges": [0, -1], "further_charges_may_be_stable": true, "transition_levels": [{"charges": "0/-1", "above_valence_band_eV": null, "below_conduction_band_eV": null}]}, "structure": {"cell": {"a": 4.127, "c": 23.085}, "sites": [["Tl", "3a", 0, 0, 0], ["Dy", "3b", 0, 0, 0.5], ["Se", "6c", 0, 0, 0.2353]], "relaxed_in": "r²SCAN+rVV10", "starting_structure": "a calculated one from the Materials Project"}, "ground_state": {"method": "r²SCAN+rVV10", "program": "our DFT code", "energy_above_hull_meV_per_atom": 0, "magnetic_order_without_4f_moments": "none"}, "notes_on_the_results": {"notes": ["VASP then ran DD-RSH-CAM on four of the defect's structures and on the perfect cell, with the atoms held. Those are the states that were stable in r²SCAN or might become so, with any other spin that lay lowest in PBEsol but that neither of the two could hold, and the hybrid hasn't tested any other charge. The valence-band top is the perfect cell's highest level, moved by r²SCAN's step from its k-point to the true top, and the gap of 1.8 eV is DD-RSH-CAM's by our DFT code. These values leave out spin–orbit coupling, which narrows the ground state's gap by 0.09 eV. The 4f electrons of Dy are held in the core, so any band edge, level or trapping that they would bring is left out. DD-RSH-CAM's share of exact exchange falls from 100% at short range to 13% at long range, which is the inverse of the crystal's electronic permittivity, and is half way between at 0.4 Å.", "As the Fermi level rises through the gap, the defect's charge goes from 0 to −1. (0/−1) isn't settled: at a charge of 0, a further hole may well be held like the one before it, but this method can't show by how much. It isn't known whether the defect can turn positive.", "Counting from the valence-band top, the study from r²SCAN+rVV10's energies, in HSE06's gap of 1.7 eV, has (0/−1) not settled.", "At a charge of −1, with five unpaired electrons and 98% of the atoms' spin on one Mn, it has 6 Se at 2.77 Å, where Dy had 6 Se at 2.86 Å.", "In DD-RSH-CAM some of the charge is in a band at a charge of +4 and +2, so those are left out.", "These further numbers aren't settled. By DD-RSH-CAM's own states, at +4, +2, 0 and −1, (0/−1) lies 0.60 eV inside the valence band. The energy of so spread a hole depends on the cell. At its one k-point, the perfect crystal's highest filled level lies 0.64 eV below the valence-band top, and the hole gains up to 0.22 eV by exchange with itself."]}, "run_times": {"this_property": ["Our DFT code, r²SCAN DFPT permittivity and Born charges with their ground state (4 atoms, 196 k-points, 256-point k-mesh for the field's response in a reduced basis, 2,376-point k-mesh for the sum of the electric susceptibility): 4.0 min on 4 vCPUs (AMD EPYC).", "Our DFT code, RPA@r²SCAN dielectric matrix at one q-point with its ground state (4 atoms, 4 k-points, 1,019 empty bands, 150 eV screening cutoff): 10 s on 16 vCPUs (Intel Xeon).", "Our DFT code, DD-RSH-CAM single point (4 atoms, 196 k-points): 49 s on 16 vCPUs (Intel Xeon).", "Our DFT code, DD-RSH-CAM's screened stand-in single point with band energies (4 atoms, 196 k-points, bands at 3 k-points): 60 s on 16 vCPUs (Intel Xeon).", "Our DFT code, r²SCAN single point, 2 runs (4 atoms): 5 s (100 k-points) and 6 s (392 k-points) on 4 vCPUs (AMD EPYC).", "Our DFT code, r²SCAN single point with band energies, 4 runs (4 atoms): from 5 s (100 k-points, bands at 26 k-points) to 7 s (196 k-points, bands at 4 k-points) on 4 vCPUs, summing to 23 s.", "Our DFT code, HSE06 single point with band energies (4 atoms, 196 k-points, bands at 3 k-points): 51 s on 16 vCPUs (Intel Xeon).", "Our DFT code, r²SCAN DFPT Γ-point phonons, permittivity and Born charges with their ground state (4 atoms, 196 k-points, 256-point k-mesh for the field's response in a reduced basis, 2,376-point k-mesh for the sum of the electric susceptibility): 2.6 min on 16 vCPUs (Intel Xeon).", "pydefect, finite-size charge corrections, 45 runs: 2 to 4 s each on 4 vCPUs, summing to 1.9 min.", "Its runs, timed or not, include those on the perfect crystal, and the semilocal search for the defect's structures."]}}